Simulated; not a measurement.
{"formula": "Fe3O4", "space_group": "Fd-3m", "property": "the electronic and static permittivities, Born charges and optical vibrations at Γ", "method": {"name": "the dielectric response, starting from the crystal as relaxed in HSEsol", "program": "Our DFT code for the ground state", "in_general": "Perturbation theory gives the electronic permittivity and, except in most magnets, the Born charges. Where it can't take the ground state's functional, another stands in. Harmonic vibrations give the ions' part. Against measurements, r²SCAN's electronic permittivity was typically 5% off (HSE06's 2%), at worst 31% high or 66% low, and the top frequency 3%. Across 120 crystals, r²SCAN's static permittivity was typically 4% off below 20, and 21% above. Our DFT code gives the electrons' response and force constants. A repeat uses VASP. Our own scripts take slopes where runs give only forces or Berry phases, impose symmetry and sum rules, find the modes, and apply Gonze and Lee's formulas."}, "values": {"electronic_permittivity": null, "static_permittivity": null, "refractive_index": null, "birefringence": null, "lowest_optical_vibration_at_Γ_in_cm⁻¹": null, "highest_vibration_at_Γ_without_the_longitudinal_shift_in_cm⁻¹": null, "highest_vibration_at_Γ_with_the_longitudinal_shift_in_cm⁻¹": null}, "structure": {"origin_choice": 2, "cell": {"a": 8.337}, "sites": [["Fe", "8a", 0.125, 0.125, 0.125], ["Fe", "16d", 0.5, 0.5, 0.5], ["O", "32e", 0.2545, 0.2545, 0.2545]], "relaxed_in": "HSEsol", "starting_structure": "a measured one from the Crystallography Open Database"}, "notes_on_the_results": {"notes": ["Permittivity: no result. Its electrons found their state only from a start with a U, so the response's own runs could settle in another."]}}